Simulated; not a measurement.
{"formula": "TmBi2O4Cl", "space_group": "P4/mmm", "property": "surface energy and band edges", "of": {"face": "(0 0 1)", "termination": "half a plane of Cl, with Bi at 2.01 Å beneath it as cut"}, "method": {"name": "r²SCAN on a slab, with HSE06 for the band edges that are marked so", "program": "our DFT code", "known_error": "In our tests on ten faces, ionisation energies were on average 0.4 eV off in HSE06 and 0.8 in r²SCAN, and up to 1.1 and 1.7 too low (MgO), and seven faces' affinities 0.3 and 0.4 eV off on average, and up to 0.9 and 1.2; the surface energy is untested."}, "notes": ["The cut leaves half of one plane on each side, and a face that ends in a whole plane can have very different values.", "The cut breaks 27.3 Bi–Cl (3.37 Å) bonds per nm², for the two new faces together.", "The band edges leave out the 4f levels of Tm, which may really lie in the gap and set the ionisation energy or the affinity.", "The slab is bare and stoichiometric. A learned potential (PET-OMat) chose its cut and starting positions, from which r²SCAN relaxed it, with its middle held. A reconstruction may have been missed.", "The remaining notes are on the crystal's structure and ground state.", "Tm is calculated as trivalent, with its 4f electrons held in the core, so their moment and levels are left out. Its PAW file is pslibrary's, regenerated with an added f projector that was set by agreement with VASP.", "Tm's empty 4f level may really lie below the conduction band, and narrow the gap.", "The gap in r²SCAN is typically 20 to 30% too narrow, by our tests.", "With spin–orbit coupling a gap in r²SCAN is usually too narrow, so it needn't be nearer the real one than the gap without.", "The ground state's values with spin–orbit coupling are our DFT code's without it, plus the changes that VASP finds in r²SCAN, since our DFT code can't add it with our PAW files that hold 4f electrons in the core."], "caution": "The crystal's structure or ground state is in some doubt; see the notes after the results.", "structure": {"cell": {"a": 3.83, "c": 8.946}, "sites": [["Tm", "1a", 0, 0, 0], ["Bi", "2h", 0.5, 0.5, 0.2756], ["O", "4i", 0, 0.5, 0.1502], ["Cl", "1b", 0, 0, 0.5]], "relaxed_in": "r²SCAN", "starting_structure": "a measured one from the Crystallography Open Database", "slab": {"atoms": 48, "thickness_A": 26.8, "surface_cell": {"a": 5.42, "b": 5.42, "gamma": 90.0}}}, "values": {"surface_energy_J_per_m2": 0.39, "ionisation_energy_eV": 6.91, "electron_affinity_eV": 4.97, "ionisation_energy_hse06_eV": 7.32, "electron_affinity_hse06_eV": 4.84, "gap_at_face_eV": 1.94, "tensile_surface_stress_averaged_over_directions_N_per_m": 0.2, "outer_atoms_move_out_from_slab_middle_A": {"Cl": -0.34}}, "ground_state": {"method": "r²SCAN", "program": "our DFT code", "energy_above_hull_meV_per_atom": 0, "magnetic_order_without_4f_moments": "none"}, "notes_on_the_results": {"notes": ["The values leave out spin–orbit coupling, which takes the crystal's gap from 1.94 to 1.78 eV, and can move both band edges.", "The remaining notes are on the crystal's structure and ground state.", "The ground state's band edges weren't searched for again with spin–orbit coupling, so its gap with that may be too wide."]}, "run_times": {"this_property": ["The learned potential PET-OMat, first guess at the structure, which DFT may not use (8 atoms): 8 s on 4 vCPUs (AMD EPYC).", "The learned potential PET-OMat, screening and relaxations of candidate slabs, 3 runs (at most 128 atoms): from 95 s (1 face) to 6.5 min (13 faces) on 16 vCPUs (AMD EPYC), summing to 10 min.", "Our DFT code, r²SCAN relaxation in a fixed cell, 6 runs (cell with vacuum): from 12 s (48 atoms, 9 k-points, 2 steps) to 63 s (72 atoms, 6 k-points, 8 steps) on 16 vCPUs (AMD EPYC), summing to 3.1 min.", "Our DFT code, r²SCAN single point, 8 runs: from 9 s (16 atoms, 48 k-points) to 53 s (32 atoms, 12 k-points, cell with vacuum) on 4 vCPUs (AMD EPYC), summing to 3.7 min.", "Our DFT code, r²SCAN single point, 3 runs (cell with vacuum): from 22 s (48 atoms, 12 k-points) to 42 s (72 atoms, 8 k-points) on 16 vCPUs (AMD EPYC), summing to 88 s.", "Our DFT code, r²SCAN single point with band energies, 3 runs (cell with vacuum): from 32 s (48 atoms, 16 k-points, bands at 17 k-points) to 72 s (72 atoms, 8 k-points, bands at 18 k-points) on 16 vCPUs (AMD EPYC), summing to 2.4 min.", "Our DFT code, r²SCAN single point with band energies, 2 runs (8 atoms, bands at 1 k-point): 7 s (72 k-points) and 7 s (64 k-points) on 4 vCPUs (AMD EPYC).", "Our DFT code, HSE06 single point with band energies (8 atoms, 72 k-points, bands at 2 k-points): 30 s on 16 vCPUs (AMD EPYC).", "Our DFT code, HSE06 single point, 2 runs (32 atoms, cell with vacuum): 2.1 min (9 k-points) and 17 min (8 k-points) on 16 vCPUs (AMD EPYC).", "Together these used 10 vCPU-hours.", "These runs were for 3 cuts of its faces together."]}}